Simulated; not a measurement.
{"formula": "YbBe2H6", "space_group": "P-1", "property": "relaxed structure and formation energy", "method": {"name": "r²SCAN", "program": "dft", "known_error": "On compounds other than oxides and halides in our tests, it missed measured formation enthalpies by 0.06 eV per atom and volumes by 1.6% on average. Its competing phases and elements may have used any of our builds. Put on one zero, their energies agreed within 0.13 meV per atom in nine of ten, but about one magnetic run in fifty ended in another state."}, "notes": ["The hull is built from a list of measured and predicted phases of these elements, in the same method. Most of those were relaxed by a learned potential and then loosely by DFT, which in a few left the potential's cell as it was.", "The formation energy leaves out zero-point energy, which matters with so much hydrogen.", "A label such as H1 counts that element's sites, in the structure's order.", "The formation energy is relative to fcc Yb, hcp Be and H₂ molecules.", "Our list of phases has no other structure of this formula, so none was compared.", "r²SCAN binds trivalent Yb too weakly, by about 0.6 eV for each Yb atom beyond its usual error, and divalent YbCl₂ by 0.4, in our tests against measurement."], "caution": "Some of these results are doubtful; see the notes after them.", "values": {"formation_energy_eV_per_atom": -0.256, "energy_above_hull_meV_per_atom": 77, "cohesive_energy_eV_per_atom": 2.88, "band_gap_eV": 0.0, "states_at_fermi_level_per_eV_per_atom": 0.05, "unenhanced_sommerfeld_coefficient_mJ_per_K2_per_mol_of_atoms": 0.12, "density_g_per_cm3": 3.87, "volume_Å3_per_atom": 9.4, "magnetic_order": "none", "formation_energy_with_spin_orbit_eV_per_atom": -0.247, "band_gap_with_spin_orbit_eV": 0.0, "states_at_fermi_level_with_spin_orbit_per_eV_per_atom": null, "dimensions_of_bonding": 3, "is_polar": false, "nearest_neighbours_Å": {"Be–H": 1.4, "Yb–H": 2.22}, "neighbours": {"Yb": "10 H at 2.22 to 2.67 Å", "Be": "4 H at 1.40 to 1.48 Å [BeH₄, with angles of 92 to 121°]", "H1": "1 Be at 1.41 Å and 2 Yb at 2.29 and 2.48 Å", "H2": "1 Be at 1.40 Å and 2 Yb at 2.22 and 2.67 Å", "H3": "2 Be at 1.47 and 1.48 Å (88° apart) and 1 Yb at 2.34 Å"}, "shortest_distances_of_other_pairs_Å": {"Be–Be": 2.06, "Yb–Be": 2.88}, "lowest_mixture_of_other_formulas": [{"formula": "YbBeH4", "space_group": "C2/c", "share_of_atoms": 0.667, "formation_energy_eV_per_atom": -0.454, "structure_is_by_analogy": true}, {"formula": "BeH2", "space_group": "Ibam", "share_of_atoms": 0.333, "formation_energy_eV_per_atom": -0.09, "structure_is_from": "the Materials Project"}], "energy_above_that_mixture_meV_per_atom": 77}, "structure": {"cell": {"a": 4.311, "b": 4.037, "c": 5.443, "alpha": 88.42, "beta": 73.26, "gamma": 69.36}, "sites": [["Yb", "1a", 0, 0, 0], ["Be", "2i", 0.4081, 0.371, 0.6537], ["H", "2i", 0.0469, 0.4639, 0.759], ["H", "2i", 0.4316, 0.8333, 0.1756], ["H", "2i", 0.4474, 0.7219, 0.6259]], "relaxed_in": "r²SCAN", "before_relaxation": {"source": "a calculated one from the Alexandria database", "space_group": "P-1", "cell": {"a": 4.294, "b": 4.438, "c": 4.997, "alpha": 87.09, "beta": 71.4, "gamma": 67.28}, "sites": [["Yb", "1a", 0, 0, 0], ["Be", "2i", 0.409, 0.353, 0.6423], ["H", "2i", 0.0414, 0.4383, 0.7568], ["H", "2i", 0.3906, 0.9181, 0.2417], ["H", "2i", 0.4805, 0.645, 0.6696]]}}, "notes_on_the_results": {"notes": ["DFT reaches this structure both by itself and after a learned potential has taken the relaxation's first steps. No distortion of lower symmetry was looked for, except any that an order of spins or orbitals brings, so the crystal may be unstable against one.", "The values with spin–orbit coupling rest on a further run, with no atom moved. All the others leave it out. The states vary steeply with energy near the Fermi level, so their average can be far from the density at that level itself.", "The states at the Fermi level are averaged over about 0.1 eV. Its bands overlap so little that this average may be what gives it most of them, so they and the Sommerfeld coefficient are only rough.", "Through its 10 H, Yb shares edges with 4 Yb and 4 Be, and corners with 4 Be. Through its 4 H, Be shares edges with 2 Yb and 1 Be, and corners with 2 Yb.", "No moments survive from a start with parallel spins.", "Any gap is under 0.05 eV, as the valence and conduction bands touch or nearly do. r²SCAN puts ytterbium's filled 4f states too high, which often closes a gap. In that functional the crystal's electrons nearly fill whole bands, so the real one may well be a semiconductor.", "With spin–orbit coupling it has no gap, as the valence and conduction bands overlap by at least 0.03 eV. Without it there is none, as they touch."]}, "run_times": {"relaxation_and_ground_state": ["The learned potential PET-MAD, first guess at the structure, which DFT may not use (9 atoms): 12 s on 4 vCPUs (AMD EPYC).", "r²SCAN single point, 3 runs (9 atoms): from 14 s (120 k-points, spin-polarised) to 15 s (384 k-points, light settings) on 4 vCPUs (Intel Xeon), summing to 44 s.", "r²SCAN single point, 2 runs (9 atoms): 11 s (384 k-points, spin-polarised, light settings) and 15 s (1,056 k-points) on 16 vCPUs (Intel Xeon).", "r²SCAN relaxation, 4 runs (9 atoms): from 6 s (192 k-points, 2 steps) to 21 s (480 k-points, 9 steps) on 16 vCPUs (Intel Xeon), summing to 46 s.", "r²SCAN single point with band energies, 4 runs (9 atoms, 560 k-points): from 8 s (bands at 14 k-points) to 20 s (bands at 1,294 k-points) on 16 vCPUs (Intel Xeon), summing to 56 s.", "r²SCAN single point with density of states (9 atoms, 245 k-points, 1,960-point k-mesh for the density of states): 5 s on 16 vCPUs (AMD EPYC).", "r²SCAN+SOC single point with density of states (9 atoms, 245 k-points, 1,960-point k-mesh for the density of states): 24 s on 16 vCPUs (Intel Xeon).", "r²SCAN+SOC single point with band energies (9 atoms, 245 k-points, bands at 14 k-points): 10 s on 16 vCPUs (Intel Xeon).", "Together these used 48 vCPU-minutes."]}}